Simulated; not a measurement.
{"material": "PtPb₄ on 4H-SiC(000-1)", "family": "contacts to silicon carbide", "design": {"semiconductor": "4H-SiC", "face": "(000-1)", "contact": "PtPb4"}, "name": "PtPb₄ on 4H-SiC(000-1)", "semiconductor": "4H-SiC", "semiconductor_face": "(000-1)", "contact": "PtPb4", "contact_structure": "relaxed from COD 1539051", "contact_space_group": "P4/nbm", "spin": "none, so any magnetic order is left out", "terminating_element": null, "segregated_element": null, "method": "Periodic cells of alternating semiconductor and contact, each with two interfaces and its own orientation of the contact, which takes the strain. The learned potential PET-MAD chose each cell's endings and arrangement. Our DFT code then relaxed all but the semiconductor's middle in r²SCAN (PAW, 480 eV). A barrier joins r²SCAN's Fermi level to the bulk's HSE06 band edges through the electrostatic potential in that middle, with spin–orbit coupling in the valence edge. It is the named face's, and the interface energy is the mean of that face's and the opposite one's. The interface energy is against the bulk semiconductor and the strained contact, whose strain energy is the learned potential's, at the chemical potentials given, which are in the middle of any range that is left free, and against the pure element for any added atoms. That with no reservoir has each cell at the potentials that favour it least, of those that the two crystals allow. A relaxation has settled once its forces are under 0.12 eV/Å and the next step promises under 0.03 eV, or once they are under 0.35 eV/Å and two steps have gained under 0.03 eV.", "check_against_measurements": {"summary": "This method failed its comparison with measurements on such contacts. Against 8 published barriers of cleanly laid or reacted contacts on bare 6H-SiC, it was 0.39 eV off (root mean square), and 0.18 eV too high on average. Seven more, on oxygen-covered 3C-SiC, were 0.71 eV too low. Over all 15, the difference between two contacts was 0.51 eV off, which is worse than the 0.41 eV of predicting none, and had the right sign in only 12 of 23 pairs that differ by 0.2 eV or more. Most compounds, and interface energies, are unchecked. The calculated gaps are 0.11 to 0.14 eV under the measured ones in Hara's thesis (Kyoto University). So these values are this method's, and aren't known to be a real contact's.", "properties": {}}, "notes": ["with one cell, the barrier is that of the arrangement found, and another search could give a different one", "on this polar face the barrier is rough, as the potential's slope in the semiconductor's middle is followed in a straight line to the face", "every interface is clean and at 0 K; the search lets the outer 3 to 4 Å of each crystal mix, which for a reactive metal can take up most or all of the contact, as that may be only 11 Å thick", "the search is short and can miss the lowest arrangement, and the barriers have no image lowering or band bending", "the k-mesh is shifted to leave out the zone's centre, so states at a band's very edge aren't sampled; a negative barrier means that the Fermi level lies in the band, and its size is rough", "VASP supplied the band edges' small steps from the k-mesh to the true extrema, and the spin–orbit shift", "the search could add or remove outer atoms, so the element that meets the contact needn't be the one that usually ends this face"], "electron_barrier_eV": 1.47, "hole_barrier_eV": 1.67, "hse06_band_gap_eV": 3.14, "interface_energy_J_per_m2": 1.43, "interface_energy_with_no_reservoir_J_per_m2": 2.01, "values_are": "means over the cells", "cells_without_a_result": 0, "barrier_standard_error_eV": 0.27, "barrier_standard_error_is": "from the 0.27 eV by which such a contact's cells usually scatter", "chemical_potentials_against_the_elements_eV": {"Si": -0.36, "C": -0.36, "Pt": -0.42, "Pb": -0.1}, "cells": [{"contact_face": "(111)", "contact_strains_percent": [3.5, -3.2], "area_angstrom2": 73.7, "formula": "C81Pb27Pt11Si91", "electron_barrier_eV": 1.47, "hole_barrier_eV": 1.67, "interface_energy_J_per_m2": 1.43, "rough_electron_barrier_at_the_opposite_face_eV": 1.57, "k_mesh": [4, 4, 1], "largest_force_eV_per_angstrom": 0.114, "relaxation_settled": true, "thickest_mixed_layer_angstrom": 0.3, "contact_atoms": 38, "contact_atoms_over_3.6_angstrom_from_the_semiconductors": 20, "structure_from_the_learned_potential": {"lattice_angstrom": [[9.227, 0.0, 0.0], [4.614, 7.991, 0.0], [-2.68, 1.867, 39.031]], "species": ["Pb", "Pb", "Pb", "Pb", "Pb", "Pb", "Pb", "Pb", "Pt", "Pt", "Si", "Pt", "Si", "Si", "Si", "Si", "Si", "Si", "Si", "Si", "Si", "C", "C", "C", "C", "C", "C", "C", "C", "C", "Si", "Si", "Si", "Si", "Si", "Si", "Si", "Si", "Si", "C", "C", "C", "C", "C", "C", "C", "C", "C", "Si", "Si", "Si", "Si", "Si", "Si", "Si", "Si", "Si", "C", "C", "C", "C", "C", "C", "C", "C", "C", "Si", "Si", "Si", "Si", "Si", "Si", "Si", "Si", "Si", "C", "C", "C", "C", "C", "C", "C", "C", "C", "Si", "Si", "Si", "Si", "Si", "Si", "Si", "Si", "Si", "C", "C", "C", "C", "C", "C", "C", "C", "C", "Si", "Si", "Si", "Si", "Si", "Si", "Si", "Si", "Si", "C", "C", "C", "C", "C", "C", "C", "C", "C", "Si", "Si", "Si", "Si", "Si", "Si", "Si", "Si", "Si", "C", "C", "C", "C", "C", "C", "C", "C", "C", "Si", "Si", "Si", "Si", "Si", "Si", "Si", "Si", "Si", "C", "C", "C", "C", "C", "C", "C", "C", "C", "Si", "Si", "Si", "Si", "Si", "Si", "Si", "Si", "Si", "C", "C", "C", "C", "C", "C", "C", "C", "C", "Si", "Si", "Si", "Si", "Si", "Si", "Si", "Si", "Si", "Pt", "Pt", "Pt", "Pt", "Pb", "Pb", "Pb", "Pb", "Pb", "Pb", "Pb", "Pb", "Pt", "Pt", "Pb", "Pb", "Pb", "Pb", "Pb", "Pb", "Pb", "Pb", "Pt", "Pt", "Pb", "Pb", "Pb"], "cartesian_positions_angstrom": [[6.822, 7.499, -16.01], [3.733, 5.72, -14.919], [9.249, 5.555, -14.496], [1.733, 2.577, -14.493], [6.805, 2.154, -13.677], [6.381, 5.214, -13.07], [9.244, 0.261, -13.063], [3.77, 0.404, -13.079], [4.213, 3.252, -12.919], [11.072, 7.361, -12.919], [11.589, 4.918, -12.527], [9.43, 3.678, -12.217], [4.586, 2.726, -10.554], [10.803, 7.94, -10.554], [3.105, 0.02, -10.426], [6.161, 5.344, -10.397], [7.772, 2.715, -10.395], [4.63, 7.997, -10.393], [12.26, 5.304, -10.352], [10.682, 2.732, -10.312], [9.241, 5.226, -10.312], [4.659, 0.917, -9.88], [6.16, 3.558, -9.836], [7.696, 0.897, -9.835], [4.601, 6.211, -9.806], [1.553, 0.906, -9.803], [7.709, 6.224, -9.804], [10.739, 6.214, -9.742], [3.059, 3.533, -9.74], [9.205, 3.541, -9.511], [4.631, 0.901, -7.947], [6.153, 3.554, -7.911], [7.69, 0.892, -7.911], [4.607, 6.214, -7.888], [1.544, 0.894, -7.881], [7.696, 6.221, -7.882], [3.073, 3.546, -7.86], [10.756, 6.219, -7.861], [9.22, 3.55, -7.71], [6.15, 7.105, -7.281], [6.156, 1.782, -7.284], [4.616, 4.438, -7.272], [12.301, 7.11, -7.272], [3.089, 1.766, -7.268], [9.223, 7.123, -7.269], [9.227, 1.748, -7.224], [7.663, 4.457, -7.224], [10.778, 4.45, -7.205], [6.152, 1.778, -5.369], [7.674, 4.449, -5.336], [9.226, 7.114, -5.361], [9.227, 1.76, -5.336], [10.775, 4.447, -5.327], [12.303, 7.108, -5.362], [3.083, 1.772, -5.361], [4.617, 4.44, -5.362], [6.151, 7.105, -5.363], [7.684, 0.887, -4.722], [9.224, 3.551, -4.722], [10.765, 6.225, -4.722], [1.544, 0.885, -4.723], [3.082, 3.549, -4.722], [4.613, 6.216, -4.732], [4.618, 0.892, -4.728], [6.147, 3.549, -4.722], [7.689, 6.224, -4.723], [7.69, 0.888, -2.832], [9.227, 3.552, -2.832], [10.765, 6.215, -2.832], [1.538, 0.888, -2.832], [3.076, 3.552, -2.832], [4.614, 6.215, -2.832], [4.614, 0.888, -2.832], [6.152, 3.552, -2.832], [7.69, 6.215, -2.832], [0.0, 0.0, -2.209], [1.538, 2.664, -2.209], [3.076, 5.327, -2.209], [3.076, 0.0, -2.209], [4.614, 2.664, -2.209], [6.152, 5.327, -2.209], [6.152, 0.0, -2.209], [7.69, 2.664, -2.209], [9.227, 5.327, -2.209], [0.0, 0.0, -0.315], [1.538, 2.664, -0.315], [3.076, 5.327, -0.315], [3.076, 0.0, -0.315], [4.614, 2.664, -0.315], [6.152, 5.327, -0.315], [6.152, 0.0, -0.315], [7.69, 2.664, -0.315], [9.227, 5.327, -0.315], [7.69, 0.888, 0.315], [9.227, 3.552, 0.315], [10.765, 6.215, 0.315], [1.538, 0.888, 0.315], [3.076, 3.552, 0.315], [4.614, 6.215, 0.315], [4.614, 0.888, 0.315], [6.152, 3.552, 0.315], [7.69, 6.215, 0.315], [7.69, 0.888, 2.203], [9.227, 3.552, 2.203], [10.765, 6.215, 2.203], [1.538, 0.888, 2.203], [3.076, 3.552, 2.203], [4.614, 6.215, 2.203], [4.614, 0.888, 2.203], [6.152, 3.552, 2.203], [7.69, 6.215, 2.203], [6.152, 1.776, 2.826], [7.69, 4.44, 2.826], [9.227, 7.103, 2.826], [9.227, 1.776, 2.826], [10.765, 4.44, 2.826], [12.303, 7.103, 2.826], [3.076, 1.776, 2.826], [4.614, 4.44, 2.826], [6.152, 7.103, 2.826], [6.15, 1.776, 4.718], [7.688, 4.438, 4.725], [9.227, 7.104, 4.722], [9.228, 1.779, 4.716], [10.77, 4.438, 4.721], [12.306, 7.102, 4.716], [3.075, 1.776, 4.721], [4.612, 4.435, 4.724], [6.15, 7.104, 4.723], [7.691, 0.889, 5.34], [9.233, 3.552, 5.354], [10.77, 6.214, 5.347], [1.536, 0.893, 5.354], [3.076, 3.544, 5.369], [4.613, 6.209, 5.353], [4.611, 0.892, 5.355], [6.147, 3.547, 5.361], [7.688, 6.215, 5.356], [7.692, 0.891, 7.218], [10.773, 6.212, 7.229], [4.613, 6.197, 7.238], [9.237, 3.557, 7.241], [1.532, 0.894, 7.241], [4.607, 0.894, 7.242], [7.686, 6.216, 7.244], [6.146, 3.543, 7.251], [3.074, 3.536, 7.264], [6.153, 0.003, 7.831], [4.61, 7.978, 7.84], [7.702, 2.668, 7.849], [9.237, 5.337, 7.856], [3.065, 0.011, 7.86], [6.15, 5.313, 7.872], [3.074, 5.306, 7.877], [10.759, 2.662, 7.918], [4.61, 2.659, 7.923], [6.161, 0.013, 9.706], [13.825, 7.972, 9.717], [7.718, 2.675, 9.734], [9.247, 5.358, 9.745], [3.055, 0.011, 9.752], [3.07, 5.295, 9.773], [6.156, 5.296, 9.772], [10.742, 2.67, 9.842], [4.62, 2.64, 9.853], [7.674, 6.228, 10.306], [7.697, 0.897, 10.319], [4.61, 6.191, 10.353], [10.801, 6.25, 10.368], [4.623, 0.845, 10.402], [1.492, 0.865, 10.411], [6.191, 3.517, 10.421], [9.217, 3.602, 10.431], [3.062, 3.526, 10.517], [7.948, 6.272, 12.159], [7.71, 0.947, 12.21], [4.378, 6.245, 12.207], [11.082, 6.594, 12.229], [4.637, 0.334, 12.244], [1.157, 0.762, 12.279], [8.889, 4.05, 12.294], [6.553, 3.304, 12.291], [3.034, 3.476, 12.455], [4.886, 4.336, 13.578], [6.179, 6.832, 13.586], [3.006, 1.413, 13.625], [10.663, 4.81, 13.714], [9.601, 2.268, 14.677], [5.8, 1.699, 14.863], [12.554, 6.818, 15.071], [8.519, 6.499, 15.298], [5.667, 4.839, 16.345], [3.133, 1.516, 16.791], [10.835, 4.509, 16.807], [8.389, 1.194, 17.641], [12.817, 6.333, 17.913], [5.788, 2.332, 17.88], [10.124, 7.49, 18.257], [6.266, 7.173, 18.779], [7.932, 4.295, 18.765], [3.905, 3.876, 19.346], [10.372, 2.307, 20.162], [12.654, 6.968, 20.732], [6.328, 1.952, 20.712], [8.723, 6.681, 21.17], [8.43, 3.87, 21.62], [6.138, 7.835, 21.616], [5.797, 4.987, 22.144], [11.077, 4.619, 22.664], [3.503, 1.767, 22.644]]}, "structure_relaxed_in_r2scan": {"lattice_angstrom": [[9.227, 0.0, 0.0], [4.614, 7.991, 0.0], [-2.476, 1.951, 39.021]], "species": ["Pb", "Pb", "Pb", "Pb", "Pb", "Pb", "Pb", "Pb", "Pt", "Pt", "Si", "Pt", "Si", "Si", "Si", "Si", "Si", "Si", "Si", "Si", "Si", "C", "C", "C", "C", "C", "C", "C", "C", "C", "Si", "Si", "Si", "Si", "Si", "Si", "Si", "Si", "Si", "C", "C", "C", "C", "C", "C", "C", "C", "C", "Si", "Si", "Si", "Si", "Si", "Si", "Si", "Si", "Si", "C", "C", "C", "C", "C", "C", "C", "C", "C", "Si", "Si", "Si", "Si", "Si", "Si", "Si", "Si", "Si", "C", "C", "C", "C", "C", "C", "C", "C", "C", "Si", "Si", "Si", "Si", "Si", "Si", "Si", "Si", "Si", "C", "C", "C", "C", "C", "C", "C", "C", "C", "Si", "Si", "Si", "Si", "Si", "Si", "Si", "Si", "Si", "C", "C", "C", "C", "C", "C", "C", "C", "C", "Si", "Si", "Si", "Si", "Si", "Si", "Si", "Si", "Si", "C", "C", "C", "C", "C", "C", "C", "C", "C", "Si", "Si", "Si", "Si", "Si", "Si", "Si", "Si", "Si", "C", "C", "C", "C", "C", "C", "C", "C", "C", "Si", "Si", "Si", "Si", "Si", "Si", "Si", "Si", "Si", "C", "C", "C", "C", "C", "C", "C", "C", "C", "Si", "Si", "Si", "Si", "Si", "Si", "Si", "Si", "Si", "Pt", "Pt", "Pt", "Pt", "Pb", "Pb", "Pb", "Pb", "Pb", "Pb", "Pb", "Pb", "Pt", "Pt", "Pb", "Pb", "Pb", "Pb", "Pb", "Pb", "Pb", "Pb", "Pt", "Pt", "Pb", "Pb", "Pb"], "cartesian_positions_angstrom": [[6.702, 7.441, -15.972], [3.641, 5.672, -14.95], [9.236, 5.55, -14.566], [1.732, 2.566, -14.532], [6.779, 2.149, -13.675], [6.394, 5.216, -13.075], [9.225, 0.263, -13.076], [3.762, 0.398, -13.096], [4.218, 3.243, -12.859], [11.045, 7.36, -12.867], [11.603, 4.936, -12.518], [9.462, 3.696, -12.242], [4.592, 2.72, -10.528], [10.803, 7.943, -10.531], [3.109, 0.021, -10.428], [6.174, 5.336, -10.398], [7.776, 2.715, -10.413], [4.63, 8.006, -10.399], [12.27, 5.307, -10.337], [10.692, 2.736, -10.326], [9.253, 5.232, -10.325], [4.661, 0.916, -9.862], [6.167, 3.556, -9.824], [7.699, 0.9, -9.825], [4.613, 6.215, -9.81], [1.557, 0.914, -9.808], [7.721, 6.222, -9.806], [10.748, 6.212, -9.728], [3.063, 3.537, -9.729], [9.211, 3.544, -9.524], [4.637, 0.902, -7.937], [6.16, 3.554, -7.909], [7.695, 0.894, -7.91], [4.614, 6.216, -7.896], [1.551, 0.901, -7.888], [7.706, 6.222, -7.887], [3.074, 3.544, -7.858], [10.758, 6.219, -7.858], [9.225, 3.551, -7.725], [6.158, 7.108, -7.278], [6.163, 1.783, -7.271], [4.621, 4.441, -7.265], [12.308, 7.11, -7.265], [3.094, 1.768, -7.256], [9.229, 7.124, -7.256], [9.233, 1.753, -7.219], [7.671, 4.457, -7.219], [10.78, 4.449, -7.199], [6.156, 1.778, -5.367], [7.678, 4.45, -5.339], [9.228, 7.114, -5.359], [9.23, 1.761, -5.34], [10.776, 4.446, -5.33], [12.307, 7.108, -5.363], [3.085, 1.772, -5.359], [4.619, 4.441, -5.363], [6.155, 7.106, -5.367], [7.687, 0.887, -4.718], [9.226, 3.551, -4.718], [10.767, 6.224, -4.718], [1.546, 0.885, -4.719], [3.084, 3.549, -4.718], [4.617, 6.217, -4.728], [4.62, 0.892, -4.722], [6.15, 3.551, -4.718], [7.691, 6.224, -4.719], [7.69, 0.888, -2.832], [9.227, 3.552, -2.832], [10.765, 6.215, -2.832], [1.538, 0.888, -2.832], [3.076, 3.552, -2.832], [4.614, 6.215, -2.832], [4.614, 0.888, -2.832], [6.152, 3.552, -2.832], [7.69, 6.215, -2.832], [0.0, 0.0, -2.209], [1.538, 2.664, -2.209], [3.076, 5.327, -2.209], [3.076, 0.0, -2.209], [4.614, 2.664, -2.209], [6.152, 5.327, -2.209], [6.152, 0.0, -2.209], [7.69, 2.664, -2.209], [9.227, 5.327, -2.209], [0.0, 0.0, -0.315], [1.538, 2.664, -0.315], [3.076, 5.327, -0.315], [3.076, 0.0, -0.315], [4.614, 2.664, -0.315], [6.152, 5.327, -0.315], [6.152, 0.0, -0.315], [7.69, 2.664, -0.315], [9.227, 5.327, -0.315], [7.69, 0.888, 0.315], [9.227, 3.552, 0.315], [10.765, 6.215, 0.315], [1.538, 0.888, 0.315], [3.076, 3.552, 0.315], [4.614, 6.215, 0.315], [4.614, 0.888, 0.315], [6.152, 3.552, 0.315], [7.69, 6.215, 0.315], [7.69, 0.888, 2.203], [9.227, 3.552, 2.203], [10.765, 6.215, 2.203], [1.538, 0.888, 2.203], [3.076, 3.552, 2.203], [4.614, 6.215, 2.203], [4.614, 0.888, 2.203], [6.152, 3.552, 2.203], [7.69, 6.215, 2.203], [6.152, 1.776, 2.826], [7.69, 4.44, 2.826], [9.227, 7.103, 2.826], [9.227, 1.776, 2.826], [10.765, 4.44, 2.826], [12.303, 7.103, 2.826], [3.076, 1.776, 2.826], [4.614, 4.44, 2.826], [6.152, 7.103, 2.826], [6.149, 1.778, 4.719], [7.688, 4.441, 4.727], [9.226, 7.105, 4.724], [9.227, 1.78, 4.717], [10.768, 4.438, 4.721], [12.304, 7.104, 4.717], [3.073, 1.778, 4.721], [4.61, 4.436, 4.724], [6.148, 7.106, 4.724], [7.69, 0.892, 5.339], [9.232, 3.555, 5.353], [10.768, 6.214, 5.344], [1.534, 0.896, 5.354], [3.074, 3.547, 5.367], [4.611, 6.211, 5.352], [4.609, 0.894, 5.353], [6.146, 3.55, 5.358], [7.685, 6.219, 5.358], [7.691, 0.894, 7.22], [10.769, 6.216, 7.228], [4.612, 6.202, 7.241], [9.235, 3.564, 7.242], [1.53, 0.9, 7.243], [4.603, 0.901, 7.244], [7.679, 6.222, 7.25], [6.143, 3.551, 7.252], [3.073, 3.541, 7.266], [6.149, 0.007, 7.82], [4.61, 7.983, 7.839], [7.699, 2.674, 7.838], [9.231, 5.346, 7.853], [3.06, 0.018, 7.861], [6.145, 5.319, 7.88], [3.071, 5.314, 7.872], [10.756, 2.67, 7.913], [4.61, 2.664, 7.919], [6.154, 0.014, 9.692], [13.821, 7.98, 9.718], [7.711, 2.685, 9.719], [9.239, 5.371, 9.743], [3.047, 0.019, 9.755], [3.068, 5.309, 9.771], [6.152, 5.309, 9.79], [10.74, 2.683, 9.842], [4.621, 2.644, 9.854], [7.668, 6.244, 10.325], [7.688, 0.906, 10.3], [4.604, 6.205, 10.371], [10.795, 6.255, 10.361], [4.621, 0.844, 10.393], [1.481, 0.88, 10.416], [6.191, 3.522, 10.421], [9.211, 3.618, 10.417], [3.065, 3.541, 10.505], [7.963, 6.282, 12.187], [7.646, 0.96, 12.192], [4.364, 6.247, 12.234], [11.058, 6.591, 12.232], [4.642, 0.324, 12.233], [1.191, 0.765, 12.288], [8.89, 4.068, 12.284], [6.603, 3.296, 12.294], [3.058, 3.515, 12.43], [4.932, 4.304, 13.57], [6.172, 6.855, 13.6], [3.052, 1.482, 13.596], [10.688, 4.773, 13.711], [9.605, 2.258, 14.689], [5.802, 1.713, 14.894], [12.535, 6.73, 15.11], [8.385, 6.311, 15.4], [5.6, 4.755, 16.394], [3.104, 1.429, 16.715], [10.883, 4.446, 16.859], [8.373, 1.16, 17.624], [12.799, 6.311, 17.94], [5.749, 2.289, 17.883], [10.053, 7.446, 18.251], [6.274, 7.151, 18.755], [7.931, 4.273, 18.748], [3.939, 3.872, 19.457], [10.373, 2.314, 20.108], [12.656, 6.996, 20.724], [6.364, 1.914, 20.685], [8.777, 6.704, 21.163], [8.415, 3.889, 21.596], [6.159, 7.84, 21.568], [5.803, 5.008, 22.107], [11.168, 4.6, 22.553], [3.554, 1.811, 22.563]]}}], "notes_on_the_results": {"notes": ["the search could add or remove atoms at the chemical potentials given, as if from a reservoir, and the interface energy includes what that gained; had the two crystals been their only source, with pure elements left over, the same cells would give 2.01 J/m², or less if those elements reacted in turn"]}, "run_times": ["structure search with the learned potential PET-MAD (210 atoms): 678 s on 16 vCPUs (AMD EPYC).", "r²SCAN relaxation in our DFT code (210 atoms): 354 s on 16 vCPUs (Intel Xeon).", "r²SCAN single point in our DFT code (210 atoms): 1,137 s on 16 vCPUs (AMD EPYC)."]}